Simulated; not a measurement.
{"material": "amorphous SiO₂/largely crystalline HfO₂ with an oxide layer of 50% Mg and 50% Rb", "family": "dipole layers between amorphous silica and largely crystalline hafnia", "design": {"dopant": "Rb", "codopant": "Mg", "share": 50}, "added_cations_1e14_per_cm2": {"Mg": 3.63, "Rb": 3.63}, "method": "Learned potentials made this structure. NEP89 quenched the two films, and PET-MAD relaxed them, and then, with every mass set to 25 u, melted the middle of the stack at 5000 K, held it at 3200 K for 4.5 ps, cooled it to 1400 K in 9 ps and then to 100 K, and relaxed it. r²SCAN at 500 eV (PAW, Γ point, dipole correction) then relaxed it for up to 12 steps, towards 0.12 eV/Å. Atoms tagged 0 stayed where the potentials put them, and those tagged 2 moved as one body. The undoped stacks' and crystalline oxides' values were calculated beforehand in the DFT code, with the same PAW files. A threshold shift is the vacuum step of a blank, which is the same stack with a layer of HfO₂, less this stack's.", "check_against_measurements": "This method missed its check: for six elements, differences between mean shifts were 0.32 V off, where 0.25 was allowed and predicting no change gives 0.44. That supports a large change's direction, and not its size. The other quantities are unchecked. No measured shift was compared for Rb.", "limits": "There is no silicon channel, gate metal or fixed charge, and the layer was put at the interface by hand. The potentials have no explicit long-range electrostatics. PET-MAD's energies favour large dipoles more than r²SCAN's do, so it probably exaggerates differences between layers. The slab's free faces can set its gap. The melt's height is fixed by an assumed volume for each oxide, which the added thickness mostly repeats.", "note": "This is one small glass. Its step scatters from glass to glass by 0.6 to 1.2 V, depending on the layer, so only the mean of many is a prediction. A state's shares are as the DFT code divides it among the atoms, and another division would give other shares.", "zero_of_the_shifts": "The blank only adds HfO₂ to HfO₂, which should shift nothing, yet its vacuum step lies 0.26 ± 0.05 V from that of the stack with no layer, for an unknown cause. So the zero of these shifts is unsure by about that much, and those from the blank were mostly more negative than the measured ones.", "threshold_shift_of_all_cells_V": {"mean": -1.329, "standard_error": 0.092, "cells": 126, "mean_from_the_stack_with_no_layer": -1.071}, "r2SCAN": {"vacuum_step_hafnia_less_silica_eV": 0.835, "slab_gap_eV": 3.259, "highest_filled_state_shares": {"Si": 0.0, "O": 0.95, "Hf": 0.05, "Rb": 0.0, "Mg": 0.0}, "lowest_empty_state_shares": {"Si": 0.21, "O": 0.68, "Hf": 0.0, "Rb": 0.08, "Mg": 0.03}, "threshold_shift_V": -2.378, "largest_force_left_eV_per_angstrom": 0.108, "dopants": {"Mg": {"effective_coordination_number": 4.31, "oxygen_bond_angstrom": 1.995, "share_of_its_oxygens_on_Si": 0.64, "share_of_its_oxygens_on_Hf": 0.36}, "Rb": {"effective_coordination_number": 5.99, "oxygen_bond_angstrom": 2.932, "share_of_its_oxygens_on_Si": 0.68, "share_of_its_oxygens_on_Hf": 0.45}}, "Si_O_Si_bridges": 44, "oxygens_on_one_Si": 9, "O_O_bonds": 0}, "structure_from_the_learned_potentials": {"cell_angstrom": [10.5, 10.5, 29.0], "elements": "Si O Si Si Si O O O O Si O O Si O O O O O Si O O Si O O Si Si O Si O Si O O O O Si O O Si O Si O O O Si Si O Si Si Si O Si O O O Si O O O O O O O O Si O O O O O Si O O Hf O Hf O O O O O O Hf O O O Hf Hf O Hf O O Hf Hf Hf O O Hf O Hf O O Hf Hf Hf O Hf O O O Hf O O Hf Hf Hf O O O O O O Hf O O Hf O O O O O O O O O O Hf O O Hf Hf O O O O O Rb O Rb O Rb O Mg O O Mg Mg Mg Rb", "tags": "00001001110001000001110011011001110110111000011011000011100110111100100022121212221221212222211121112112212222112212212112211122222111111211111111111111111111", "positions_angstrom": [[8.664, 9.329, 6.422], [10.185, 8.838, 6.361], [7.684, 6.596, 6.275], [7.259, 2.282, 8.701], [7.567, 8.91, 14.099], [2.057, 10.131, 6.343], [5.978, 1.662, 7.907], [2.846, 5.667, 11.64], [4.848, 7.425, 12.138], [2.79, 2.373, 9.266], [9.453, 3.037, 5.428], [3.985, 9.291, 7.818], [4.941, 5.082, 6.448], [9.928, 10.42, 9.288], [10.035, 4.465, 7.677], [1.264, 8.725, 8.407], [8.048, 9.364, 7.942], [1.68, 3.224, 8.474], [7.469, 8.053, 8.741], [6.364, 9.382, 12.999], [3.602, 7.358, 9.784], [1.248, 1.299, 11.811], [6.226, 5.941, 5.932], [8.746, 0.332, 5.811], [5.254, 4.368, 9.351], [4.1, 6.444, 11.071], [8.416, 2.32, 7.585], [9.17, 0.729, 10.469], [4.166, 3.199, 9.498], [5.539, 1.998, 6.361], [4.389, 0.881, 6.091], [1.798, 8.135, 12.879], [1.496, 0.359, 13.13], [7.853, 1.542, 10.001], [3.386, 0.126, 7.132], [0.353, 5.207, 12.774], [0.56, 4.982, 10.107], [2.026, 5.938, 6.295], [10.388, 8.249, 10.791], [5.069, 9.058, 12.04], [6.755, 3.724, 9.275], [6.88, 1.986, 5.438], [7.811, 8.13, 5.674], [4.512, 8.522, 9.119], [0.859, 4.606, 8.591], [10.2, 1.661, 11.271], [8.858, 8.538, 11.458], [1.22, 8.806, 6.785], [2.43, 9.498, 13.387], [5.261, 5.366, 10.618], [9.922, 4.499, 6.048], [8.8, 5.603, 5.653], [1.813, 5.718, 7.896], [5.887, 7.891, 8.6], [0.336, 3.896, 13.736], [1.547, 10.362, 10.697], [8.578, 10.032, 14.582], [4.932, 5.23, 8.052], [3.539, 5.602, 5.83], [2.288, 2.224, 10.812], [1.226, 2.806, 12.852], [0.9, 5.006, 5.532], [5.067, 9.418, 10.424], [0.651, 9.43, 9.765], [7.888, 7.907, 10.301], [8.487, 7.932, 12.922], [4.967, 3.49, 6.137], [1.839, 7.519, 6.042], [3.848, 9.888, 12.634], [8.409, 1.913, 6.014], [7.998, 6.759, 7.889], [3.024, 1.074, 8.376], [6.173, 5.218, 22.046], [7.285, 3.468, 21.756], [4.366, 10.474, 19.408], [10.006, 10.466, 21.558], [3.042, 3.541, 17.836], [7.616, 1.719, 23.57], [8.467, 4.674, 16.801], [4.807, 1.716, 23.522], [10.005, 3.461, 21.554], [3.509, 10.466, 23.145], [3.402, 5.222, 19.69], [2.037, 10.465, 21.753], [7.286, 10.471, 21.756], [1.647, 8.572, 18.192], [0.921, 1.716, 22.035], [5.906, 5.25, 19.894], [0.923, 8.716, 22.038], [2.365, 8.717, 23.567], [2.364, 1.718, 23.561], [8.761, 3.466, 23.143], [0.923, 5.214, 22.036], [9.79, 3.469, 19.569], [6.053, 3.477, 17.931], [5.511, 10.443, 17.733], [6.174, 8.72, 22.044], [6.929, 8.218, 15.433], [9.775, 6.882, 19.45], [0.427, 3.7, 17.883], [4.757, 10.469, 21.562], [4.486, 6.988, 19.401], [1.928, 5.234, 18.307], [8.76, 10.468, 23.145], [7.618, 5.217, 23.572], [9.686, 3.225, 16.163], [10.059, 1.717, 23.514], [4.807, 5.217, 23.52], [2.035, 6.966, 21.754], [6.171, 1.719, 22.045], [5.918, 8.659, 19.673], [0.484, 1.49, 16.544], [3.51, 6.965, 23.146], [3.507, 3.466, 23.145], [1.79, 1.945, 18.218], [10.004, 6.965, 21.554], [4.807, 8.716, 23.517], [3.336, 8.72, 19.577], [2.364, 5.216, 23.566], [0.408, 9.248, 16.781], [5.883, 1.634, 19.838], [8.763, 6.966, 23.146], [7.617, 8.722, 23.571], [0.73, 1.957, 19.864], [4.6, 3.456, 19.397], [5.694, 6.77, 17.713], [4.756, 6.966, 21.561], [10.059, 5.214, 23.511], [4.756, 3.466, 21.562], [2.036, 3.468, 21.749], [10.059, 8.711, 23.514], [8.167, 1.863, 16.319], [0.53, 8.511, 19.824], [8.172, 7.318, 18.296], [3.402, 1.757, 19.568], [6.776, 8.679, 17.677], [0.685, 5.248, 19.948], [7.285, 6.97, 21.761], [7.046, 1.487, 17.998], [7.141, 5.313, 18.163], [2.523, 0.034, 17.867], [8.604, 5.138, 19.582], [8.479, 2.19, 19.087], [9.351, 3.309, 14.09], [0.842, 4.214, 15.239], [10.048, 6.962, 15.316], [2.973, 6.947, 17.812], [4.177, 7.011, 15.185], [2.766, 9.445, 14.947], [8.439, 4.981, 11.233], [0.49, 6.714, 17.88], [1.132, 6.747, 11.822], [8.623, 10.131, 11.526], [8.07, 10.148, 17.789], [1.659, 0.016, 15.986], [9.372, 0.041, 16.371], [1.675, 4.134, 11.473], [7.226, 1.707, 13.67]]}, "structure_after_r2SCAN": {"cell_angstrom": [10.5, 10.5, 29.0], "elements": "Si O Si Si Si O O O O Si O O Si O O O O O Si O O Si O O Si Si O Si O Si O O O O Si O O Si O Si O O O Si Si O Si Si Si O Si O O O Si O O O O O O O O Si O O O O O Si O O Hf O Hf O O O O O O Hf O O O Hf Hf O Hf O O Hf Hf Hf O O Hf O Hf O O Hf Hf Hf O Hf O O O Hf O O Hf Hf Hf O O O O O O Hf O O Hf O O O O O O O O O O Hf O O Hf Hf O O O O O Rb O Rb O Rb O Mg O O Mg Mg Mg Rb", "tags": "00001001110001000001110011011001110110111000011011000011100110111100100022121212221221212222211121112112212222112212212112211122222111111211111111111111111111", "positions_angstrom": [[8.664, 9.329, 6.422], [10.185, 8.838, 6.361], [7.684, 6.596, 6.275], [7.259, 2.282, 8.701], [7.434, 8.828, 13.941], [2.057, 10.131, 6.343], [5.978, 1.662, 7.907], [2.856, 5.587, 11.576], [4.784, 7.441, 12.086], [2.794, 2.371, 9.27], [9.453, 3.037, 5.428], [3.985, 9.291, 7.818], [4.941, 5.082, 6.448], [9.928, 10.435, 9.237], [10.035, 4.465, 7.677], [1.264, 8.725, 8.407], [8.048, 9.364, 7.942], [1.68, 3.224, 8.474], [7.469, 8.053, 8.741], [6.338, 9.388, 12.801], [3.603, 7.332, 9.736], [1.217, 1.284, 11.796], [6.226, 5.941, 5.932], [8.746, 0.332, 5.811], [5.261, 4.368, 9.35], [4.077, 6.427, 11.034], [8.416, 2.32, 7.585], [9.176, 0.729, 10.435], [4.174, 3.194, 9.493], [5.539, 1.998, 6.361], [4.389, 0.881, 6.091], [1.869, 8.088, 12.536], [1.402, 0.274, 13.079], [7.832, 1.516, 9.988], [3.386, 0.126, 7.132], [0.348, 5.142, 12.716], [0.569, 5.007, 10.102], [2.026, 5.938, 6.295], [10.348, 8.235, 10.71], [4.99, 9.07, 11.977], [6.763, 3.726, 9.267], [6.88, 1.986, 5.438], [7.811, 8.13, 5.674], [4.512, 8.522, 9.119], [0.859, 4.606, 8.591], [10.2, 1.695, 11.195], [8.844, 8.526, 11.413], [1.22, 8.806, 6.785], [2.373, 9.413, 13.245], [5.278, 5.37, 10.612], [9.922, 4.499, 6.048], [8.8, 5.603, 5.653], [1.813, 5.718, 7.896], [5.887, 7.891, 8.6], [0.243, 3.83, 13.677], [1.522, 10.379, 10.657], [8.425, 9.959, 14.39], [4.932, 5.23, 8.052], [3.539, 5.602, 5.83], [2.295, 2.205, 10.81], [1.209, 2.742, 12.851], [0.9, 5.006, 5.532], [4.992, 9.464, 10.378], [0.628, 9.43, 9.746], [7.857, 7.899, 10.284], [8.417, 7.85, 12.816], [4.967, 3.49, 6.137], [1.839, 7.519, 6.042], [3.81, 9.933, 12.605], [8.409, 1.913, 6.014], [7.998, 6.759, 7.889], [3.024, 1.074, 8.376], [5.738, 4.977, 21.715], [6.849, 3.227, 21.424], [3.941, 10.248, 19.083], [9.571, 10.225, 21.227], [2.637, 3.277, 17.512], [7.18, 1.478, 23.238], [8.054, 4.493, 16.438], [4.371, 1.475, 23.19], [9.57, 3.22, 21.223], [3.073, 10.224, 22.813], [2.976, 4.983, 19.335], [1.601, 10.224, 21.421], [6.851, 10.229, 21.425], [1.268, 8.32, 17.882], [0.486, 1.474, 21.704], [5.479, 5.016, 19.545], [0.488, 8.474, 21.706], [1.929, 8.476, 23.236], [1.928, 1.477, 23.23], [8.326, 3.225, 22.811], [0.488, 4.973, 21.705], [9.364, 3.234, 19.27], [5.632, 3.264, 17.576], [5.11, 10.222, 17.409], [5.738, 8.479, 21.713], [6.721, 8.072, 15.174], [9.384, 6.64, 19.14], [-0.002, 3.445, 17.597], [4.322, 10.227, 21.23], [4.073, 6.742, 19.065], [1.513, 4.982, 17.943], [8.325, 10.227, 22.813], [7.182, 4.976, 23.241], [9.3, 3.028, 15.908], [9.623, 1.476, 23.183], [4.372, 4.976, 23.189], [1.6, 6.724, 21.423], [5.735, 1.478, 21.714], [5.508, 8.432, 19.358], [0.114, 1.276, 16.234], [3.074, 6.724, 22.815], [3.071, 3.224, 22.814], [1.387, 1.696, 17.942], [9.568, 6.724, 21.223], [4.372, 8.474, 23.186], [2.935, 8.471, 19.245], [1.929, 4.974, 23.235], [0.068, 9.018, 16.45], [5.46, 1.411, 19.485], [8.328, 6.725, 22.814], [7.182, 8.481, 23.24], [0.284, 1.697, 19.545], [4.178, 3.224, 19.064], [5.315, 6.57, 17.375], [4.32, 6.725, 21.23], [9.624, 4.973, 23.18], [4.32, 3.225, 21.231], [1.601, 3.226, 21.418], [9.624, 8.47, 23.182], [7.78, 1.703, 16.006], [0.12, 8.278, 19.488], [7.79, 7.11, 17.996], [2.979, 1.531, 19.285], [6.402, 8.483, 17.423], [0.273, 5.002, 19.607], [6.85, 6.728, 21.43], [6.618, 1.28, 17.669], [6.73, 5.094, 17.837], [2.144, -0.195, 17.583], [8.188, 4.903, 19.227], [8.045, 1.989, 18.748], [9.22, 3.247, 13.825], [0.613, 4.14, 15.202], [9.552, 6.716, 15.183], [2.585, 6.693, 17.463], [3.828, 6.728, 14.92], [2.586, 9.235, 14.808], [8.344, 4.941, 11.399], [0.098, 6.482, 17.568], [1.084, 6.642, 11.651], [8.664, 10.12, 11.486], [7.682, 9.963, 17.509], [1.307, -0.201, 15.678], [9.072, -0.134, 16.196], [1.658, 4.081, 11.478], [6.962, 1.615, 13.424]]}, "run_times": ["melt and quench of 2 cells with the learned potential PET-MAD, 64 runs (158 atoms): 4,064 to 5,571 s each on 4 vCPUs (AMD EPYC).", "r²SCAN relaxation, 126 runs (158 atoms): 115 to 1,168 s each on 16 vCPUs (AMD EPYC, Intel Xeon).", "HSE06 single point, 4 runs (158 atoms): 514 to 966 s each on 16 vCPUs (AMD EPYC, Intel Xeon)."]}